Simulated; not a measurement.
{"material": "amorphous SiO₂/largely crystalline HfO₂ with an oxide layer of 50% Ba and 50% Nb", "family": "dipole layers between amorphous silica and largely crystalline hafnia", "design": {"dopant": "Ba", "codopant": "Nb", "share": 50}, "added_cations_1e14_per_cm2": {"Ba": 3.63, "Nb": 3.63}, "method": "Learned potentials made this structure. NEP89 quenched the two films, and PET-MAD relaxed them, and then, with every mass set to 25 u, melted the middle of the stack at 5000 K, held it at 3200 K for 4.5 ps, cooled it to 1400 K in 9 ps and then to 100 K, and relaxed it. r²SCAN at 500 eV (PAW, Γ point, dipole correction) then relaxed it for up to 12 steps, towards 0.12 eV/Å. Atoms tagged 0 stayed where the potentials put them, and those tagged 2 moved as one body. The undoped stacks' and crystalline oxides' values were calculated beforehand in the DFT code, with the same PAW files. A threshold shift is the vacuum step of a blank, which is the same stack with a layer of HfO₂, less this stack's.", "check_against_measurements": "This method missed its check: for six elements, differences between mean shifts were 0.32 V off, where 0.25 was allowed and predicting no change gives 0.44. That supports a large change's direction, and not its size. The other quantities are unchecked. No measured shift was compared for Ba. No measured shift was compared for Nb.", "limits": "There is no silicon channel, gate metal or fixed charge, and the layer was put at the interface by hand. The potentials have no explicit long-range electrostatics. PET-MAD's energies favour large dipoles more than r²SCAN's do, so it probably exaggerates differences between layers. The slab's free faces can set its gap. The melt's height is fixed by an assumed volume for each oxide, which the added thickness mostly repeats.", "note": "This is one small glass. Its step scatters from glass to glass by 0.6 to 1.2 V, depending on the layer, so only the mean of many is a prediction. A state's shares are as the DFT code divides it among the atoms, and another division would give other shares.", "zero_of_the_shifts": "The blank only adds HfO₂ to HfO₂, which should shift nothing, yet its vacuum step lies 0.26 ± 0.05 V from that of the stack with no layer, for an unknown cause. So the zero of these shifts is unsure by about that much, and those from the blank were mostly more negative than the measured ones.", "threshold_shift_of_all_cells_V": {"mean": -0.804, "standard_error": 0.074, "cells": 128, "mean_from_the_stack_with_no_layer": -0.539}, "r2SCAN": {"vacuum_step_hafnia_less_silica_eV": -1.488, "slab_gap_eV": 2.608, "highest_filled_state_shares": {"Si": 0.04, "O": 0.94, "Hf": 0.0, "Ba": 0.01, "Nb": 0.0}, "lowest_empty_state_shares": {"Si": 0.0, "O": 0.31, "Hf": 0.06, "Ba": 0.0, "Nb": 0.62}, "threshold_shift_V": -0.02, "largest_force_left_eV_per_angstrom": 0.101, "dopants": {"Ba": {"effective_coordination_number": 4.15, "oxygen_bond_angstrom": 2.604, "share_of_its_oxygens_on_Si": 0.73, "share_of_its_oxygens_on_Hf": 0.2}, "Nb": {"effective_coordination_number": 4.57, "oxygen_bond_angstrom": 1.92, "share_of_its_oxygens_on_Si": 0.14, "share_of_its_oxygens_on_Hf": 0.9}}, "Si_O_Si_bridges": 42, "oxygens_on_one_Si": 12, "O_O_bonds": 0}, "structure_from_the_learned_potentials": {"cell_angstrom": [10.5, 10.5, 30.0], "elements": "Si O O O O O O Si O Si O O Si O Si Si O O O O O O O Si O Si Si Si O Si O O Si O Si O O O Si Si O O O O O O Si Si O O O O O O Si Si O O O O O Si Si O O O O Si O Si O Si O Hf Hf O Hf Hf Hf O O Hf Hf O O Hf Hf O Hf O O O O O O O Hf O Hf Hf O O O Hf O O O O O O Hf O O Hf O O O Hf O O O Hf O O O Hf O Hf O O O O O O O Hf Hf O Hf Hf O O O O Ba O O O Nb O O O Ba O O Ba Nb O O Nb O Nb Ba O O O", "tags": "0001010101010001011001101010100111000001011010011110001100101100101111101222212122212212112121222111122122112211111112222221122111212121122121111111111111111111111111", "positions_angstrom": [[4.192, 7.309, 6.396], [10.113, 2.678, 7.072], [5.676, 0.878, 5.274], [4.409, 7.156, 12.757], [7.445, 2.252, 6.779], [1.877, 10.142, 11.779], [2.158, 2.069, 6.55], [5.85, 7.304, 13.608], [2.629, 6.923, 6.168], [1.387, 2.416, 12.535], [1.363, 6.406, 8.497], [2.613, 6.511, 10.935], [7.486, 5.762, 8.73], [6.693, 7.176, 8.617], [5.198, 10.013, 6.093], [8.42, 0.291, 9.997], [8.448, 8.192, 6.53], [7.602, 5.269, 10.269], [6.666, 6.111, 12.736], [10.499, 6.681, 6.129], [5.989, 3.708, 5.406], [3.818, 2.719, 10.441], [0.443, 7.796, 10.577], [3.377, 1.341, 7.346], [10.19, 9.105, 12.883], [1.363, 6.176, 6.869], [0.379, 10.42, 12.081], [5.959, 2.256, 6.156], [6.338, 8.811, 13.512], [1.162, 3.162, 7.232], [6.44, 9.789, 7.114], [8.899, 4.765, 12.383], [1.249, 6.459, 10.096], [9.789, 0.149, 10.891], [8.837, 1.728, 7.377], [5.156, 6.067, 6.037], [8.263, 9.516, 8.932], [6.666, 4.734, 7.776], [5.213, 7.354, 9.234], [0.003, 5.036, 12.289], [4.788, 8.552, 5.49], [5.461, 2.585, 13.142], [4.948, 5.985, 10.173], [4.737, 2.256, 7.256], [7.185, 0.634, 10.945], [1.644, 3.34, 8.788], [6.424, 5.077, 6.182], [5.674, 0.226, 17.702], [6.34, 9.743, 18.942], [0.358, 1.279, 13.187], [0.795, 3.856, 13.031], [8.926, 6.031, 8.047], [8.643, 1.626, 8.984], [3.774, 10.405, 6.762], [4.101, 3.39, 13.281], [7.906, 5.908, 11.769], [4.245, 7.67, 7.994], [7.83, 5.786, 5.682], [5.113, 8.57, 10.213], [1.404, 4.589, 6.546], [0.23, 6.532, 12.943], [10.156, 7.75, 11.988], [8.938, 6.659, 6.536], [8.978, 0.225, 6.764], [1.342, 3.741, 16.896], [2.813, 1.052, 8.843], [0.406, 5.187, 10.717], [2.439, 2.343, 9.805], [1.273, 2.216, 10.953], [4.041, 6.094, 11.557], [8.633, 7.339, 11.614], [8.029, 9.513, 7.322], [9.489, 3.193, 15.588], [9.553, 1.524, 24.299], [4.305, 9.357, 23.198], [0.806, 7.918, 24.723], [6.054, 1.522, 24.3], [1.052, 3.079, 19.03], [9.553, 6.773, 24.298], [4.415, 1.743, 20.874], [2.555, 8.24, 22.906], [7.803, 9.36, 23.202], [2.555, 6.77, 24.295], [4.355, 4.378, 21.043], [0.801, 5.477, 24.665], [0.804, 4.106, 23.197], [9.533, 5.547, 20.509], [7.799, 5.48, 24.672], [2.674, 0.686, 20.709], [4.372, 9.677, 21.009], [7.805, 2.672, 24.726], [3.635, 4.11, 14.702], [6.054, 2.992, 22.91], [9.45, 0.3, 15.397], [7.805, 7.921, 24.726], [4.304, 7.918, 24.724], [7.803, 4.11, 23.2], [2.513, 7.229, 19.094], [6.119, 6.244, 17.07], [6.236, 0.595, 20.612], [7.753, 9.583, 21.057], [2.554, 2.99, 22.905], [4.302, 2.669, 24.724], [4.157, 8.37, 19.468], [7.799, 0.231, 24.674], [9.542, 0.271, 22.715], [2.687, 4.334, 19.076], [2.418, 9.71, 19.411], [0.807, 2.668, 24.723], [2.55, 0.266, 22.713], [2.545, 5.748, 20.6], [4.154, 10.029, 17.653], [7.765, 6.954, 20.523], [0.219, 1.618, 15.618], [0.724, 1.589, 20.463], [4.27, 6.916, 20.891], [2.758, 1.737, 18.876], [0.805, 9.356, 23.198], [9.553, 8.245, 22.91], [6.049, 0.27, 22.714], [0.801, 0.228, 24.667], [4.304, 4.108, 23.197], [2.551, 5.516, 22.713], [7.806, 4.537, 21.068], [6.42, 0.338, 16.354], [6.054, 6.77, 24.299], [6.048, 5.519, 22.712], [6.04, 5.711, 20.567], [0.618, 9.527, 21.109], [0.754, 6.787, 20.839], [4.305, 0.227, 24.67], [5.808, 4.652, 18.869], [6.055, 8.243, 22.911], [5.783, 7.238, 18.912], [9.542, 5.52, 22.713], [4.48, 3.146, 19.28], [9.49, 0.432, 20.655], [9.554, 2.994, 22.91], [2.554, 1.521, 24.297], [0.738, 8.314, 19.455], [4.304, 5.476, 24.668], [9.395, 9.589, 19.079], [9.609, 7.087, 18.962], [0.798, 4.273, 20.923], [4.379, 10.104, 11.806], [10.405, 5.997, 16.115], [4.062, 5.885, 16.954], [5.688, 1.532, 18.726], [7.912, 8.281, 19.155], [1.113, 9.147, 17.397], [4.021, 4.637, 12.237], [7.742, 5.102, 16.833], [9.539, 8.338, 15.642], [2.105, 0.711, 15.728], [4.239, 3.092, 17.18], [6.173, 2.948, 10.444], [2.164, 0.167, 17.484], [9.868, 4.282, 18.749], [7.92, 1.614, 20.52], [3.164, 4.338, 16.493], [5.908, 6.773, 15.159], [9.544, 4.624, 16.8], [7.197, 0.766, 14.063], [7.586, 7.81, 17.376], [2.868, 2.297, 13.116], [0.53, 1.384, 17.682]]}, "structure_after_r2SCAN": {"cell_angstrom": [10.5, 10.5, 30.0], "elements": "Si O O O O O O Si O Si O O Si O Si Si O O O O O O O Si O Si Si Si O Si O O Si O Si O O O Si Si O O O O O O Si Si O O O O O O Si Si O O O O O Si Si O O O O Si O Si O Si O Hf Hf O Hf Hf Hf O O Hf Hf O O Hf Hf O Hf O O O O O O O Hf O Hf Hf O O O Hf O O O O O O Hf O O Hf O O O Hf O O O Hf O O O Hf O Hf O O O O O O O Hf Hf O Hf Hf O O O O Ba O O O Nb O O O Ba O O Ba Nb O O Nb O Nb Ba O O O", "tags": "0001010101010001011001101010100111000001011010011110001100101100101111101222212122212212112121222111122122112211111112222221122111212121122121111111111111111111111111", "positions_angstrom": [[4.192, 7.309, 6.396], [10.113, 2.678, 7.072], [5.676, 0.878, 5.274], [4.378, 7.103, 12.679], [7.445, 2.252, 6.779], [1.897, 10.014, 11.704], [2.158, 2.069, 6.55], [5.811, 7.127, 13.531], [2.629, 6.923, 6.168], [1.359, 2.318, 12.465], [1.363, 6.406, 8.497], [2.556, 6.416, 10.93], [7.486, 5.762, 8.73], [6.693, 7.176, 8.617], [5.198, 10.013, 6.093], [8.444, 0.278, 9.986], [8.448, 8.192, 6.53], [7.592, 5.189, 10.236], [6.6, 5.919, 12.669], [10.499, 6.681, 6.129], [5.989, 3.708, 5.406], [3.764, 2.75, 10.454], [0.379, 7.715, 10.528], [3.377, 1.341, 7.346], [10.17, 9.019, 12.787], [1.363, 6.176, 6.869], [0.402, 10.298, 11.991], [5.959, 2.256, 6.156], [6.438, 8.578, 13.484], [1.162, 3.162, 7.232], [6.44, 9.789, 7.114], [8.877, 4.661, 12.368], [1.208, 6.387, 10.077], [9.836, 0.092, 10.811], [8.837, 1.728, 7.377], [5.156, 6.067, 6.037], [8.263, 9.516, 8.932], [6.666, 4.734, 7.776], [5.213, 7.354, 9.234], [-0.024, 4.942, 12.246], [4.788, 8.552, 5.49], [5.45, 2.456, 12.98], [4.915, 5.964, 10.126], [4.737, 2.256, 7.256], [7.242, 0.614, 10.975], [1.644, 3.34, 8.788], [6.424, 5.077, 6.182], [5.589, -0.406, 17.399], [6.267, 9.126, 18.627], [0.373, 1.14, 13.114], [0.782, 3.758, 12.964], [8.926, 6.031, 8.047], [8.643, 1.626, 8.984], [3.774, 10.405, 6.762], [4.092, 3.255, 13.14], [7.872, 5.785, 11.742], [4.245, 7.67, 7.994], [7.83, 5.786, 5.682], [5.116, 8.559, 10.227], [1.404, 4.589, 6.546], [0.192, 6.444, 12.9], [10.104, 7.653, 11.933], [8.938, 6.659, 6.536], [8.978, 0.225, 6.764], [1.198, 3.15, 16.595], [2.813, 1.052, 8.843], [0.353, 5.112, 10.672], [2.417, 2.327, 9.793], [1.222, 2.12, 10.892], [4.006, 6.022, 11.501], [8.574, 7.232, 11.627], [8.029, 9.513, 7.322], [9.362, 2.679, 15.298], [9.446, 0.837, 23.981], [4.198, 8.67, 22.88], [0.7, 7.232, 24.404], [5.947, 0.835, 23.981], [0.946, 2.45, 18.726], [9.446, 6.086, 23.98], [4.332, 1.093, 20.587], [2.448, 7.554, 22.587], [7.696, 8.673, 22.883], [2.448, 6.083, 23.977], [4.231, 3.715, 20.73], [0.694, 4.791, 24.346], [0.697, 3.42, 22.878], [9.423, 4.896, 20.202], [7.692, 4.793, 24.353], [2.592, 0.055, 20.405], [4.282, 9.014, 20.69], [7.698, 1.986, 24.407], [3.628, 3.886, 14.604], [5.948, 2.306, 22.592], [9.43, -0.13, 15.179], [7.698, 7.235, 24.407], [4.196, 7.232, 24.406], [7.696, 3.423, 22.881], [2.392, 6.593, 18.808], [6.042, 5.724, 16.816], [6.131, -0.056, 20.302], [7.646, 8.896, 20.736], [2.447, 2.303, 22.586], [4.195, 1.982, 24.405], [4.046, 7.706, 19.165], [7.692, -0.456, 24.356], [9.435, -0.416, 22.396], [2.584, 3.734, 18.721], [2.316, 9.077, 19.12], [0.7, 1.982, 24.405], [2.443, -0.421, 22.395], [2.435, 5.098, 20.292], [4.068, 9.395, 17.358], [7.697, 6.278, 20.276], [0.205, 1.173, 15.405], [0.632, 0.937, 20.165], [4.153, 6.26, 20.586], [2.682, 1.13, 18.591], [0.698, 8.67, 22.879], [9.446, 7.558, 22.592], [5.942, -0.417, 22.395], [0.694, -0.459, 24.348], [4.197, 3.421, 22.878], [2.444, 4.829, 22.394], [7.705, 3.858, 20.757], [6.336, -0.234, 16.06], [5.947, 6.084, 23.98], [5.941, 4.832, 22.394], [5.954, 5.054, 20.277], [0.498, 8.852, 20.796], [0.645, 6.125, 20.534], [4.198, -0.459, 24.351], [5.737, 4.004, 18.602], [5.948, 7.557, 22.592], [5.763, 6.632, 18.716], [9.435, 4.833, 22.394], [4.398, 2.51, 18.97], [9.414, -0.216, 20.34], [9.447, 2.308, 22.592], [2.447, 0.834, 23.978], [0.634, 7.664, 19.139], [4.197, 4.79, 24.35], [9.3, 8.958, 18.765], [9.498, 6.446, 18.671], [0.72, 3.604, 20.613], [4.369, 9.989, 11.921], [10.228, 5.502, 15.824], [3.987, 5.401, 16.892], [5.575, 0.898, 18.424], [7.82, 7.642, 18.92], [1.024, 8.517, 17.088], [4.004, 4.586, 12.214], [7.598, 4.526, 16.506], [9.346, 7.907, 15.374], [2.061, 0.158, 15.472], [4.124, 2.558, 16.88], [6.148, 2.843, 10.297], [2.081, -0.464, 17.192], [9.763, 3.676, 18.446], [7.822, 0.935, 20.227], [3.051, 3.89, 16.368], [5.738, 6.48, 15.03], [9.417, 4.099, 16.508], [7.253, 0.624, 13.914], [7.497, 7.236, 17.123], [2.847, 2.163, 13.009], [0.459, 0.768, 17.448]]}, "run_times": ["melt and quench of 2 cells with the learned potential PET-MAD, 64 runs (166 atoms): 2,887 to 5,037 s each on 4 vCPUs (AMD EPYC, Intel Xeon).", "r²SCAN relaxation, 128 runs (166 atoms): 111 to 1,310 s each on 16 vCPUs (AMD EPYC, Intel Xeon).", "HSE06 single point, 4 runs (166 atoms): 377 to 458 s each on 16 vCPUs (AMD EPYC)."]}